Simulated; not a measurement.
{"formula": "Li2CuO2", "space_group": "C2/m", "property": "electric field gradients and quadrupole couplings", "method": {"name": "r²SCAN+U (U = 3 eV on Cu)", "program": "dft", "known_error": "In our tests on 74 crystals, none a known magnet or with a U, 83 quadrupole couplings lay typically 10% from the measured ones, but small ones can be far off, and in four salts with nearly degenerate d orbitals Fe's Mössbauer splittings were mostly 1.6 to 3 times too large."}, "notes": ["The gradients are for atoms at rest. Vzz is the tensor's principal value of largest size. A coupling is the size of eQVzz/h, for the isotope's tabulated quadrupole moment Q (Stone, IAEA, INDC(NDS)-0833, 2021).", "The gradients are those of the magnetic state, whose order, uneven filling of the orbitals or slight distortion can give a site a gradient or an asymmetry that the structure's symmetry forbids. Where it makes a site's atoms differ, the largest is given. An NQR line leaves out the hyperfine field of that order, which would split it.", "The remaining notes are on the crystal's structure and ground state.", "A real form can lie above another if it is made at high pressure or temperature. DFT can also misrank two forms, as r²SCAN puts rutile above anatase, and hcp Co above bcc.", "A non-collinear magnetic order, of which none was calculated, may be lower.", "In our tests on ten oxides and oxychlorides of divalent Cu, the gap in r²SCAN with a U missed measured ones by 0.4 eV on average, and was from 1.0 too narrow to 0.4 too wide.", "r²SCAN+U can choose the wrong magnetic order, or give one to a crystal that really has none."], "caution": "The crystal's structure or ground state is in some doubt; see the notes after the results.", "values": {"sites": {"Li": {"Vzz_1e21_V_per_m2": -0.113, "asymmetry": 0.14, "isotope": "7Li", "quadrupole_coupling_size_MHz": 0.109, "highest_NQR_line_MHz": 0.055}, "Cu": {"Vzz_1e21_V_per_m2": -6.05, "asymmetry": 0.05, "Vzz_axis": "at 89° to its shortest bond (to O)", "isotope": "63Cu", "quadrupole_coupling_size_MHz": 32.2, "highest_NQR_line_MHz": 16.1}, "O": {"Vzz_1e21_V_per_m2": -3.89, "asymmetry": 0.05, "isotope": "17O", "quadrupole_coupling_size_MHz": 2.41, "highest_NQR_line_MHz": 0.723}}}, "structure": {"cell": {"a": 6.26, "b": 2.833, "c": 5.245, "beta": 102.38}, "sites": [["Li", "4i", 0.3275, 0, 0.3579], ["Cu", "2a", 0, 0, 0], ["O", "4i", 0.3902, 0, 0.7448]], "relaxed_in": "r²SCAN+U (U = 3 eV on Cu)", "starting_structure": "a calculated one from the Materials Project"}, "ground_state": {"method": "r²SCAN+U", "program": "dft", "energy_above_hull_meV_per_atom": 27, "magnetic_order": "antiferromagnetic"}, "notes_on_the_results": {"notes": ["By Löwdin's projections, Cu's d orbitals hold 9.33 electrons, and dxy + dx²−y² − (dxz + dyz)/2 − dz² is −0.57, with z along the axis of Vzz. These counts move charge from anions to cations, so they compare only between sites with like neighbours, and to about 0.03 electron. A positive imbalance makes Vzz more positive, but uneven p orbitals, which aren't counted, often outweigh it.", "The remaining notes are on the crystal's structure and ground state.", "The crystal lies 27 meV per atom above another structure of this formula, a measured one (COD 1006072) in space group Immm.", "In rougher runs, whose k-points may differ, another magnetic order lies only 1.9 meV per Cu above the one that is given, and has a gap in r²SCAN+U that is about 0.3 eV wider.", "The electrons with a U may settle in several states, and this is the lowest that a search found in this cell."]}, "run_times": {"this_property": ["r²SCAN+U single point with electric field gradients (10 atoms, 486 k-points, spin-polarised): 12 s on 16 vCPUs (AMD EPYC).", "r²SCAN+U single point (10 atoms, 486 k-points, spin-polarised): 14 s on 16 vCPUs (AMD EPYC).", "Together these used 6.9 vCPU-minutes."]}}